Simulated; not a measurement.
{"material": "Zr₂Ag on InP(001)", "family": "metallic compounds on III–V and II–VI semiconductors", "design": {"semiconductor": "InP", "face": "(001)", "contact": "Zr2Ag"}, "name": "Zr₂Ag on InP(001)", "semiconductor": "InP", "semiconductor_face": "(001)", "contact": "Zr2Ag", "contact_structure": "relaxed from COD 1509570", "contact_space_group": "I4/mmm", "spin": "none, so any magnetic order is left out", "terminating_element": null, "segregated_element": null, "method": "Periodic cells of alternating semiconductor and contact, each with two interfaces and its own orientation of the contact, which takes the strain. The learned potential PET-MAD chose each cell's endings and arrangement. Our DFT code then relaxed all but the semiconductor's middle in r²SCAN (PAW, 480 eV). A barrier joins r²SCAN's Fermi level to the bulk's HSE06 band edges through the electrostatic potential in that middle, with spin–orbit coupling in the valence edge. It and the interface energy are means of the cell's two interfaces. The interface energy is against the bulk semiconductor and the strained contact, whose strain energy is the learned potential's, at the chemical potentials given, which are in the middle of any range that is left free, and against the pure element for any added atoms. That with no reservoir has each cell at the potentials that favour it least, of those that the two crystals allow. A relaxation has settled once its forces are under 0.12 eV/Å and the next step promises under 0.03 eV, or once they are under 0.35 eV/Å and two steps have gained under 0.03 eV.", "check_against_measurements": {"summary": "This method failed its comparison with measurements on such contacts. Against 47 published barriers of cleanly laid contacts on III–V crystals, nearly all pure metals and two on an antimony-covered face, it was 0.30 eV off (root mean square), and 0.19 eV too low on average. The difference between two contacts on one crystal was 0.22 eV off, which is worse than the 0.17 eV of predicting none, though the difference between two semiconductors under one metal did beat that. These compounds, the ordered alloys and interface energies are unchecked. So these values are this method's, and aren't known to be a real contact's.", "properties": {}}, "notes": ["every interface is clean and at 0 K; the search lets the outer 3 to 4 Å of each crystal mix, which for a reactive metal can take up most or all of the contact, as that may be only 11 Å thick", "the search is short and can miss the lowest arrangement, and the barriers have no image lowering or band bending", "the k-mesh is shifted to leave out the zone's centre, so states at a band's very edge aren't sampled; a negative barrier means that the Fermi level lies in the band, and its size is rough", "VASP supplied the band edges' small steps from the k-mesh to the true extrema, and the spin–orbit shift"], "caution": "Some of these results are doubtful; see the notes after them.", "electron_barrier_eV": 0.25, "hole_barrier_eV": 1.08, "hse06_band_gap_eV": 1.34, "interface_energy_J_per_m2": -1.37, "interface_energy_with_no_reservoir_J_per_m2": -0.99, "values_are": "means over the cells", "cells_without_a_result": 0, "barrier_standard_error_eV": 0.15, "barrier_standard_error_is": "from these cells' scatter", "chemical_potentials_against_the_elements_eV": {"In": -0.38, "P": -0.38, "Zr": -0.08, "Ag": -0.16}, "cells": [{"contact_face": "(001)", "contact_strains_percent": [-4.5, -4.5], "area_angstrom2": 87.1, "formula": "Ag18In40P47Zr52", "electron_barrier_eV": 0.4, "hole_barrier_eV": 0.93, "interface_energy_J_per_m2": -1.65, "rough_electron_barriers_at_the_semiconductors_upper_and_lower_faces_from_the_field_in_its_middle_eV": [0.27, 0.53], "k_mesh": [4, 4, 1], "largest_force_eV_per_angstrom": 0.074, "relaxation_settled": true, "thickest_mixed_layer_angstrom": 4.2, "contact_atoms": 70, "contact_atoms_over_3.6_angstrom_from_the_semiconductors": 34, "structure_from_the_learned_potential": {"lattice_angstrom": [[4.174, 8.349, 0.0], [-8.349, 4.174, 0.0], [-1.5, -3.868, 41.929]], "species": ["Zr", "Zr", "Zr", "Zr", "Zr", "Zr", "Zr", "Zr", "Zr", "P", "P", "P", "P", "Zr", "Zr", "Zr", "Zr", "Zr", "P", "Zr", "Zr", "P", "In", "In", "In", "In", "In", "P", "P", "P", "P", "P", "In", "In", "In", "In", "In", "P", "P", "P", "P", "P", "In", "In", "In", "In", "In", "P", "P", "P", "P", "P", "In", "In", "In", "In", "In", "P", "P", "P", "P", "P", "In", "In", "In", "In", "In", "P", "P", "P", "P", "P", "In", "In", "In", "In", "In", "P", "P", "P", "P", "P", "In", "In", "In", "In", "In", "P", "P", "P", "P", "P", "In", "In", "Zr", "In", "In", "In", "P", "P", "Zr", "P", "Zr", "Zr", "Zr", "Zr", "Zr", "Zr", "Zr", "P", "P", "P", "Zr", "Zr", "Zr", "Zr", "Zr", "Zr", "Zr", "Zr", "Zr", "Ag", "Ag", "Ag", "Ag", "Ag", "Ag", "Ag", "Ag", "Ag", "Zr", "Zr", "Zr", "Zr", "Zr", "Zr", "Zr", "Zr", "Zr", "Zr", "Zr", "Zr", "Zr", "Zr", "Zr", "Zr", "Zr", "Zr", "Ag", "Ag", "Ag", "Ag", "Ag", "Ag", "Ag", "Ag", "Ag"], "cartesian_positions_angstrom": [[2.236, 8.955, -15.708], [-0.534, 10.358, -15.718], [-0.548, 3.381, -15.688], [-3.328, 4.76, -15.694], [-3.336, 11.754, -15.304], [-1.934, 7.508, -15.268], [-6.137, 6.126, -15.303], [0.793, 6.181, -15.261], [-4.815, 8.938, -15.159], [-0.081, 1.396, -14.041], [0.31, 8.594, -13.903], [-5.093, 3.951, -13.879], [-1.385, 5.114, -13.846], [-2.577, 2.608, -13.278], [-2.402, 9.726, -13.226], [2.792, 7.387, -13.029], [-3.937, 6.456, -12.957], [1.024, 3.816, -12.92], [-4.819, 8.995, -12.46], [-0.598, 6.927, -12.281], [-6.793, 4.508, -12.039], [-0.637, 1.689, -11.753], [-1.487, 10.365, -10.45], [-5.519, 6.601, -10.383], [1.55, 6.052, -10.353], [-2.584, 6.22, -10.194], [-2.701, 2.039, -10.085], [-6.279, 4.261, -9.156], [-1.993, 8.374, -8.856], [2.054, 8.19, -8.889], [2.12, 4.196, -8.746], [-2.096, 4.161, -8.763], [0.033, 8.298, -7.315], [-4.26, 4.207, -7.416], [-4.087, 8.441, -7.349], [0.038, -0.018, -7.533], [-0.012, 4.113, -7.317], [-4.189, 2.104, -5.919], [-4.185, 6.296, -5.924], [-4.153, 10.514, -5.902], [0.006, 2.001, -5.92], [0.003, 6.215, -5.867], [2.087, 6.262, -4.428], [-2.087, 2.087, -4.428], [-2.087, 6.262, -4.428], [-2.087, 10.436, -4.428], [-6.262, 6.262, -4.428], [2.087, 8.349, -2.952], [-2.087, 4.174, -2.952], [-2.087, 8.349, -2.952], [-6.262, 4.174, -2.952], [2.087, 4.174, -2.952], [-4.174, 8.349, -1.476], [0.0, 0.0, -1.476], [0.0, 4.174, -1.476], [0.0, 8.349, -1.476], [-4.174, 4.174, -1.476], [-4.174, 10.436, 0.0], [0.0, 2.087, 0.0], [0.0, 6.262, 0.0], [-4.174, 2.087, 0.0], [-4.174, 6.262, 0.0], [-2.087, 6.262, 1.476], [-2.087, 10.436, 1.476], [-6.262, 6.262, 1.476], [2.087, 6.262, 1.476], [-2.087, 2.087, 1.476], [-2.087, 8.349, 2.952], [-6.262, 4.174, 2.952], [2.087, 4.174, 2.952], [2.087, 8.349, 2.952], [-2.087, 4.174, 2.952], [0.0, 4.174, 4.428], [0.0, 8.349, 4.428], [-4.174, 4.174, 4.428], [-4.174, 8.349, 4.428], [0.0, 0.0, 4.428], [-0.066, 6.257, 5.931], [-4.122, 2.09, 5.921], [-4.189, 6.261, 5.892], [-4.203, 10.424, 5.898], [0.056, 2.098, 5.925], [-6.213, 6.283, 7.43], [2.031, 6.206, 7.361], [-2.008, 2.08, 7.398], [-2.166, 6.266, 7.424], [-2.085, 10.451, 7.317], [-2.203, 4.167, 8.921], [2.188, 8.286, 8.818], [-6.306, 4.144, 8.837], [-2.199, 8.419, 8.864], [2.183, 4.183, 8.95], [0.001, 8.443, 10.099], [-1.068, 5.417, 10.929], [-4.292, 3.952, 10.415], [-4.145, 12.445, 10.496], [-4.178, 8.981, 10.556], [-7.142, 7.407, 11.134], [-3.804, 6.22, 11.47], [-1.587, 3.052, 12.663], [1.637, 6.436, 12.115], [-1.196, 10.814, 12.417], [-1.819, 7.968, 12.615], [0.998, 9.523, 12.651], [-3.694, 10.555, 13.204], [0.245, 1.322, 13.154], [-3.548, 4.508, 13.463], [-0.085, 4.716, 13.853], [-5.103, 7.492, 13.498], [2.582, 7.935, 14.055], [-5.966, 5.112, 14.559], [-2.15, 6.422, 14.683], [-0.982, 10.781, 15.12], [0.154, 7.719, 15.243], [2.457, 5.656, 15.453], [-3.015, 8.769, 15.674], [-1.989, 2.022, 15.318], [1.196, 2.821, 15.996], [-3.855, 12.275, 15.885], [-1.302, 4.798, 16.54], [-4.222, 5.774, 16.314], [-6.302, 4.862, 18.082], [-3.51, 3.338, 17.739], [-0.803, 2.113, 17.969], [-3.384, 10.53, 18.052], [-0.623, 9.259, 17.748], [2.051, 7.919, 17.734], [-4.848, 8.098, 17.945], [-2.088, 6.963, 18.051], [0.985, 5.326, 17.99], [-4.114, 5.79, 19.94], [-1.388, 4.412, 19.971], [1.395, 3.014, 19.886], [-1.325, 11.274, 20.082], [1.391, 9.927, 20.112], [4.146, 8.506, 20.079], [-2.741, 8.618, 20.249], [0.043, 7.236, 20.159], [2.83, 5.832, 20.167], [-6.221, 5.106, 22.13], [-3.457, 3.741, 22.235], [-0.622, 2.314, 22.19], [-3.421, 10.721, 22.364], [-0.648, 9.316, 22.393], [2.151, 7.896, 22.362], [-4.905, 7.792, 22.237], [-2.105, 6.426, 22.271], [0.703, 5.018, 22.236], [4.321, 8.654, 24.44], [-1.375, 11.497, 24.457], [1.511, 10.082, 24.351], [2.874, 5.693, 24.31], [-2.866, 8.567, 24.306], [0.031, 7.124, 24.21], [1.442, 2.882, 24.425], [-4.268, 5.738, 24.46], [-1.398, 4.288, 24.344]]}, "structure_relaxed_in_r2scan": {"lattice_angstrom": [[4.174, 8.349, 0.0], [-8.349, 4.174, 0.0], [-1.558, -3.831, 41.946]], "species": ["Zr", "Zr", "Zr", "Zr", "Zr", "Zr", "Zr", "Zr", "Zr", "P", "P", "P", "P", "Zr", "Zr", "Zr", "Zr", "Zr", "P", "Zr", "Zr", "P", "In", "In", "In", "In", "In", "P", "P", "P", "P", "P", "In", "In", "In", "In", "In", "P", "P", "P", "P", "P", "In", "In", "In", "In", "In", "P", "P", "P", "P", "P", "In", "In", "In", "In", "In", "P", "P", "P", "P", "P", "In", "In", "In", "In", "In", "P", "P", "P", "P", "P", "In", "In", "In", "In", "In", "P", "P", "P", "P", "P", "In", "In", "In", "In", "In", "P", "P", "P", "P", "P", "In", "In", "Zr", "In", "In", "In", "P", "P", "Zr", "P", "Zr", "Zr", "Zr", "Zr", "Zr", "Zr", "Zr", "P", "P", "P", "Zr", "Zr", "Zr", "Zr", "Zr", "Zr", "Zr", "Zr", "Zr", "Ag", "Ag", "Ag", "Ag", "Ag", "Ag", "Ag", "Ag", "Ag", "Zr", "Zr", "Zr", "Zr", "Zr", "Zr", "Zr", "Zr", "Zr", "Zr", "Zr", "Zr", "Zr", "Zr", "Zr", "Zr", "Zr", "Zr", "Ag", "Ag", "Ag", "Ag", "Ag", "Ag", "Ag", "Ag", "Ag"], "cartesian_positions_angstrom": [[2.307, 8.907, -15.769], [-0.462, 10.343, -15.777], [-0.484, 3.346, -15.754], [-3.284, 4.746, -15.772], [-3.264, 11.72, -15.324], [-1.889, 7.481, -15.352], [-6.066, 6.114, -15.314], [0.867, 6.139, -15.289], [-4.748, 8.919, -15.171], [-0.008, 1.371, -14.046], [0.394, 8.569, -13.962], [-5.023, 3.93, -13.9], [-1.354, 5.064, -13.919], [-2.462, 2.562, -13.311], [-2.297, 9.694, -13.236], [2.813, 7.331, -13.021], [-3.85, 6.478, -12.959], [1.09, 3.868, -12.919], [-4.736, 8.988, -12.484], [-0.546, 6.875, -12.372], [-6.724, 4.491, -12.036], [-0.602, 1.595, -11.809], [-1.74, 10.345, -10.379], [-5.458, 6.596, -10.371], [1.441, 6.118, -10.301], [-2.47, 6.259, -10.204], [-2.803, 2.077, -10.205], [-6.282, 4.286, -9.115], [-2.073, 8.386, -8.758], [2.001, 8.278, -8.9], [2.091, 4.21, -8.774], [-2.139, 4.14, -8.795], [0.007, 8.311, -7.296], [-4.255, 4.21, -7.408], [-4.157, 8.466, -7.301], [-0.007, 0.023, -7.541], [-0.046, 4.096, -7.35], [-4.192, 2.112, -5.902], [-4.19, 6.296, -5.913], [-4.17, 10.555, -5.891], [-0.001, 2.018, -5.908], [-0.0, 6.203, -5.88], [2.087, 6.262, -4.428], [-2.087, 2.087, -4.428], [-2.087, 6.262, -4.428], [-2.087, 10.436, -4.428], [-6.262, 6.262, -4.428], [2.087, 8.349, -2.952], [-2.087, 4.174, -2.952], [-2.087, 8.349, -2.952], [-6.262, 4.174, -2.952], [2.087, 4.174, -2.952], [-4.174, 8.349, -1.476], [0.0, 0.0, -1.476], [0.0, 4.174, -1.476], [0.0, 8.349, -1.476], [-4.174, 4.174, -1.476], [-4.174, 10.436, 0.0], [0.0, 2.087, 0.0], [0.0, 6.262, 0.0], [-4.174, 2.087, 0.0], [-4.174, 6.262, 0.0], [-2.087, 6.262, 1.476], [-2.087, 10.436, 1.476], [-6.262, 6.262, 1.476], [2.087, 6.262, 1.476], [-2.087, 2.087, 1.476], [-2.087, 8.349, 2.952], [-6.262, 4.174, 2.952], [2.087, 4.174, 2.952], [2.087, 8.349, 2.952], [-2.087, 4.174, 2.952], [0.0, 4.174, 4.428], [0.0, 8.349, 4.428], [-4.174, 4.174, 4.428], [-4.174, 8.349, 4.428], [0.0, 0.0, 4.428], [-0.074, 6.258, 5.926], [-4.118, 2.088, 5.929], [-4.183, 6.263, 5.893], [-4.195, 10.427, 5.89], [0.066, 2.092, 5.925], [-6.2, 6.28, 7.445], [2.035, 6.212, 7.342], [-1.994, 2.048, 7.423], [-2.17, 6.255, 7.443], [-2.083, 10.45, 7.332], [-2.135, 4.155, 8.929], [2.174, 8.244, 8.844], [-6.267, 4.146, 8.87], [-2.196, 8.414, 8.877], [2.156, 4.202, 8.956], [0.004, 8.678, 10.109], [-1.1, 5.477, 10.935], [-4.232, 3.865, 10.426], [-4.138, 12.516, 10.474], [-4.182, 8.916, 10.539], [-7.229, 7.377, 11.086], [-3.813, 6.188, 11.463], [-1.626, 3.05, 12.616], [1.688, 6.532, 11.984], [-1.236, 10.83, 12.454], [-1.828, 7.959, 12.633], [0.948, 9.507, 12.698], [-3.735, 10.568, 13.215], [0.213, 1.312, 13.147], [-3.575, 4.507, 13.477], [-0.06, 4.677, 13.779], [-5.18, 7.498, 13.439], [2.558, 7.911, 14.04], [-6.001, 5.125, 14.538], [-2.092, 6.332, 14.648], [-1.043, 10.785, 15.118], [0.146, 7.691, 15.221], [2.441, 5.656, 15.489], [-3.043, 8.676, 15.598], [-2.042, 2.057, 15.307], [1.175, 2.84, 16.007], [-3.889, 12.315, 15.897], [-1.273, 4.774, 16.536], [-4.212, 5.762, 16.28], [-6.294, 4.845, 18.045], [-3.534, 3.382, 17.749], [-0.835, 2.101, 17.96], [-3.322, 10.498, 17.968], [-0.598, 9.285, 17.707], [2.019, 7.944, 17.728], [-4.835, 8.092, 17.935], [-2.046, 6.989, 17.98], [0.976, 5.35, 17.993], [-4.086, 5.794, 19.897], [-1.384, 4.444, 19.95], [1.395, 3.021, 19.832], [-1.318, 11.272, 20.072], [1.392, 9.934, 20.117], [4.163, 8.511, 20.029], [-2.696, 8.608, 20.218], [0.049, 7.248, 20.17], [2.854, 5.858, 20.097], [-6.219, 5.132, 22.099], [-3.446, 3.761, 22.223], [-0.609, 2.337, 22.158], [-3.411, 10.731, 22.342], [-0.638, 9.322, 22.397], [2.187, 7.9, 22.339], [-4.894, 7.804, 22.173], [-2.1, 6.416, 22.272], [0.733, 5.01, 22.192], [4.334, 8.664, 24.434], [-1.401, 11.533, 24.438], [1.54, 10.086, 24.315], [2.886, 5.682, 24.269], [-2.889, 8.569, 24.287], [0.048, 7.1, 24.161], [1.46, 2.883, 24.398], [-4.283, 5.774, 24.449], [-1.376, 4.294, 24.332]]}}, {"contact_face": "(001)", "contact_strains_percent": [1.3, 1.3], "area_angstrom2": 87.1, "formula": "Ag16In40P48Zr48", "electron_barrier_eV": 0.1, "hole_barrier_eV": 1.24, "interface_energy_J_per_m2": -1.09, "rough_electron_barriers_at_the_semiconductors_upper_and_lower_faces_from_the_field_in_its_middle_eV": [-0.1, 0.3], "k_mesh": [4, 4, 1], "largest_force_eV_per_angstrom": 0.059, "relaxation_settled": true, "thickest_mixed_layer_angstrom": 1.9, "contact_atoms": 64, "contact_atoms_over_3.6_angstrom_from_the_semiconductors": 33, "structure_from_the_learned_potential": {"lattice_angstrom": [[4.174, 8.349, 0.0], [-8.349, 4.174, 0.0], [-1.752, 2.047, 40.857]], "species": ["Zr", "Zr", "Zr", "Zr", "Zr", "Zr", "Zr", "Zr", "P", "P", "Zr", "Zr", "Zr", "Zr", "Zr", "Zr", "P", "Zr", "P", "P", "P", "P", "In", "In", "In", "In", "In", "P", "P", "P", "P", "P", "In", "In", "In", "In", "In", "P", "P", "P", "P", "P", "In", "In", "In", "In", "In", "P", "P", "P", "P", "P", "In", "In", "In", "In", "In", "P", "P", "P", "P", "P", "In", "In", "In", "In", "In", "P", "P", "P", "P", "P", "In", "In", "In", "In", "In", "P", "P", "P", "P", "P", "In", "In", "In", "In", "In", "P", "P", "P", "P", "P", "In", "In", "In", "In", "In", "Zr", "P", "P", "P", "P", "P", "P", "Zr", "Zr", "Zr", "Zr", "Zr", "Zr", "Zr", "Zr", "Zr", "Zr", "Zr", "Zr", "Zr", "Zr", "Zr", "Zr", "Ag", "Ag", "Ag", "Ag", "Ag", "Ag", "Ag", "Ag", "Zr", "Zr", "Zr", "Zr", "Zr", "Zr", "Zr", "Zr", "Zr", "Zr", "Zr", "Zr", "Zr", "Zr", "Zr", "Zr", "Ag", "Ag", "Ag", "Ag", "Ag", "Ag", "Ag", "Ag"], "cartesian_positions_angstrom": [[-4.064, 9.811, -15.92], [1.477, 4.337, -15.62], [-2.65, 6.326, -15.584], [0.34, 7.546, -15.531], [-1.599, 3.326, -15.555], [-4.723, 2.43, -15.365], [-0.568, 0.265, -15.442], [-5.731, 5.439, -15.288], [-2.182, 8.749, -14.651], [-0.533, 5.359, -14.241], [1.561, 9.635, -13.487], [-4.441, 7.748, -13.403], [2.122, 6.362, -13.304], [-2.726, 11.427, -13.239], [-3.408, 4.461, -13.138], [0.332, 2.834, -13.008], [3.595, 8.545, -12.718], [-0.946, 7.7, -12.742], [-5.722, 5.586, -12.601], [-0.475, 10.471, -12.248], [0.153, 5.449, -11.725], [-4.24, 9.683, -11.691], [-1.572, 2.296, -10.588], [-2.316, 6.132, -10.533], [-6.894, 6.317, -10.245], [-2.226, 10.402, -10.187], [2.117, 6.204, -10.101], [2.138, 8.496, -9.0], [-2.017, 8.225, -8.914], [-6.308, 4.213, -8.874], [-2.117, 4.18, -8.884], [-6.226, 8.274, -8.721], [0.085, 8.371, -7.444], [-4.191, 4.158, -7.406], [-4.094, 8.309, -7.346], [-0.046, 0.004, -7.374], [-0.035, 4.216, -7.345], [-4.18, 2.079, -5.928], [-4.165, 6.22, -5.9], [-4.169, 10.428, -5.917], [-0.014, 2.096, -5.906], [0.009, 6.313, -5.915], [2.087, 6.262, -4.428], [-2.087, 2.087, -4.428], [-2.087, 6.262, -4.428], [-2.087, 10.436, -4.428], [-6.262, 6.262, -4.428], [2.087, 8.349, -2.952], [-2.087, 4.174, -2.952], [-2.087, 8.349, -2.952], [-6.262, 4.174, -2.952], [2.087, 4.174, -2.952], [-4.174, 8.349, -1.476], [0.0, 0.0, -1.476], [0.0, 4.174, -1.476], [0.0, 8.349, -1.476], [-4.174, 4.174, -1.476], [-4.174, 10.436, 0.0], [0.0, 2.087, 0.0], [0.0, 6.262, 0.0], [-4.174, 2.087, 0.0], [-4.174, 6.262, 0.0], [-2.087, 6.262, 1.476], [-2.087, 10.436, 1.476], [-6.262, 6.262, 1.476], [2.087, 6.262, 1.476], [-2.087, 2.087, 1.476], [-2.087, 8.349, 2.952], [-6.262, 4.174, 2.952], [2.087, 4.174, 2.952], [2.087, 8.349, 2.952], [-2.087, 4.174, 2.952], [0.0, 4.174, 4.428], [0.0, 8.349, 4.428], [-4.174, 4.174, 4.428], [-4.174, 8.349, 4.428], [0.0, 0.0, 4.428], [-0.004, 6.253, 5.928], [-4.17, 2.09, 5.914], [-4.193, 6.251, 5.935], [-4.155, 10.447, 5.945], [-0.007, 2.089, 5.899], [-6.308, 6.337, 7.388], [2.087, 6.198, 7.378], [-2.077, 2.128, 7.34], [-2.099, 6.229, 7.39], [-2.05, 10.452, 7.406], [-6.206, 4.238, 8.83], [-2.068, 8.337, 8.858], [2.051, 4.208, 8.944], [1.949, 8.37, 8.921], [-1.955, 4.072, 9.025], [-4.151, 12.32, 10.145], [-4.139, 5.09, 10.206], [-4.142, 8.07, 10.349], [-0.181, 7.435, 10.35], [0.161, 4.516, 10.712], [-2.429, 1.95, 10.808], [-3.707, 10.491, 11.854], [-4.234, 3.304, 12.166], [-0.389, 1.407, 12.3], [0.805, 8.563, 12.642], [-2.416, 7.424, 12.756], [-5.582, 6.496, 12.785], [-1.41, 9.655, 13.274], [-6.63, 4.308, 13.308], [-0.24, 6.32, 13.359], [-4.553, 8.62, 13.53], [2.887, 7.462, 13.575], [-3.424, 5.326, 13.622], [0.644, 3.408, 13.603], [-2.35, 2.352, 13.843], [-2.347, 7.546, 15.532], [0.653, 8.495, 15.516], [-5.59, 6.402, 15.554], [-4.601, 3.288, 15.686], [-3.407, 10.654, 15.724], [1.749, 5.451, 15.7], [-0.253, 1.188, 15.676], [-1.306, 4.446, 15.793], [0.802, 3.277, 17.562], [-6.561, 4.44, 17.648], [-3.502, 5.482, 17.424], [-2.435, 2.208, 17.404], [2.734, 7.568, 17.499], [-4.477, 8.458, 17.448], [-1.33, 9.529, 17.626], [-0.312, 6.564, 17.636], [-5.48, 6.462, 19.49], [-4.433, 3.353, 19.416], [-1.377, 4.349, 19.432], [-0.35, 1.256, 19.446], [-3.496, 10.634, 19.373], [-2.437, 7.469, 19.471], [0.752, 8.587, 19.489], [1.802, 5.413, 19.427], [0.754, 3.325, 21.468], [-6.579, 4.346, 21.473], [-3.413, 5.368, 21.579], [-2.393, 2.291, 21.579], [2.814, 7.512, 21.522], [-4.48, 8.577, 21.531], [-1.42, 9.659, 21.424], [-0.277, 6.436, 21.49], [-1.216, 4.295, 23.415], [-0.145, 1.346, 23.447], [-5.561, 6.42, 23.345], [-4.538, 3.32, 23.507], [0.49, 8.655, 23.286], [1.798, 5.266, 23.427], [-3.427, 10.694, 23.437], [-2.342, 7.529, 23.271]]}, "structure_relaxed_in_r2scan": {"lattice_angstrom": [[4.174, 8.349, 0.0], [-8.349, 4.174, 0.0], [-1.778, 2.018, 40.898]], "species": ["Zr", "Zr", "Zr", "Zr", "Zr", "Zr", "Zr", "Zr", "P", "P", "Zr", "Zr", "Zr", "Zr", "Zr", "Zr", "P", "Zr", "P", "P", "P", "P", "In", "In", "In", "In", "In", "P", "P", "P", "P", "P", "In", "In", "In", "In", "In", "P", "P", "P", "P", "P", "In", "In", "In", "In", "In", "P", "P", "P", "P", "P", "In", "In", "In", "In", "In", "P", "P", "P", "P", "P", "In", "In", "In", "In", "In", "P", "P", "P", "P", "P", "In", "In", "In", "In", "In", "P", "P", "P", "P", "P", "In", "In", "In", "In", "In", "P", "P", "P", "P", "P", "In", "In", "In", "In", "In", "Zr", "P", "P", "P", "P", "P", "P", "Zr", "Zr", "Zr", "Zr", "Zr", "Zr", "Zr", "Zr", "Zr", "Zr", "Zr", "Zr", "Zr", "Zr", "Zr", "Zr", "Ag", "Ag", "Ag", "Ag", "Ag", "Ag", "Ag", "Ag", "Zr", "Zr", "Zr", "Zr", "Zr", "Zr", "Zr", "Zr", "Zr", "Zr", "Zr", "Zr", "Zr", "Zr", "Zr", "Zr", "Ag", "Ag", "Ag", "Ag", "Ag", "Ag", "Ag", "Ag"], "cartesian_positions_angstrom": [[-4.07, 9.827, -15.947], [1.494, 4.32, -15.642], [-2.606, 6.361, -15.592], [0.357, 7.589, -15.534], [-1.575, 3.324, -15.601], [-4.668, 2.5, -15.484], [-0.548, 0.309, -15.445], [-5.757, 5.458, -15.283], [-2.146, 8.811, -14.678], [-0.503, 5.365, -14.222], [1.547, 9.654, -13.445], [-4.368, 7.776, -13.417], [2.181, 6.358, -13.344], [-2.702, 11.339, -13.283], [-3.439, 4.44, -13.144], [0.33, 2.844, -12.974], [3.625, 8.537, -12.774], [-0.96, 7.71, -12.736], [-5.709, 5.591, -12.632], [-0.484, 10.424, -12.104], [0.125, 5.408, -11.823], [-4.191, 9.687, -11.678], [-1.608, 2.301, -10.597], [-2.335, 6.15, -10.532], [-6.891, 6.274, -10.254], [-2.195, 10.381, -10.126], [2.135, 6.22, -10.165], [2.107, 8.487, -9.0], [-2.045, 8.194, -8.868], [-6.313, 4.205, -8.83], [-2.132, 4.184, -8.884], [-6.253, 8.285, -8.756], [0.068, 8.356, -7.434], [-4.189, 4.152, -7.392], [-4.13, 8.301, -7.353], [-0.07, -0.004, -7.375], [-0.045, 4.215, -7.364], [-4.178, 2.07, -5.911], [-4.171, 6.223, -5.885], [-4.176, 10.423, -5.906], [-0.016, 2.096, -5.902], [0.01, 6.298, -5.899], [2.087, 6.262, -4.428], [-2.087, 2.087, -4.428], [-2.087, 6.262, -4.428], [-2.087, 10.436, -4.428], [-6.262, 6.262, -4.428], [2.087, 8.349, -2.952], [-2.087, 4.174, -2.952], [-2.087, 8.349, -2.952], [-6.262, 4.174, -2.952], [2.087, 4.174, -2.952], [-4.174, 8.349, -1.476], [0.0, 0.0, -1.476], [0.0, 4.174, -1.476], [0.0, 8.349, -1.476], [-4.174, 4.174, -1.476], [-4.174, 10.436, 0.0], [0.0, 2.087, 0.0], [0.0, 6.262, 0.0], [-4.174, 2.087, 0.0], [-4.174, 6.262, 0.0], [-2.087, 6.262, 1.476], [-2.087, 10.436, 1.476], [-6.262, 6.262, 1.476], [2.087, 6.262, 1.476], [-2.087, 2.087, 1.476], [-2.087, 8.349, 2.952], [-6.262, 4.174, 2.952], [2.087, 4.174, 2.952], [2.087, 8.349, 2.952], [-2.087, 4.174, 2.952], [0.0, 4.174, 4.428], [0.0, 8.349, 4.428], [-4.174, 4.174, 4.428], [-4.174, 8.349, 4.428], [0.0, 0.0, 4.428], [0.018, 6.257, 5.932], [-4.174, 2.092, 5.901], [-4.192, 6.255, 5.932], [-4.16, 10.444, 5.92], [0.007, 2.093, 5.876], [-6.315, 6.362, 7.406], [2.119, 6.206, 7.415], [-2.07, 2.104, 7.321], [-2.085, 6.233, 7.399], [-2.062, 10.428, 7.403], [-6.257, 4.222, 8.79], [-2.086, 8.337, 8.872], [2.064, 4.217, 8.987], [1.95, 8.409, 8.923], [-1.946, 4.062, 8.986], [-4.151, 12.347, 10.204], [-4.17, 4.965, 10.119], [-4.133, 7.825, 10.347], [-0.181, 7.453, 10.334], [0.116, 4.53, 10.693], [-2.327, 1.942, 10.821], [-3.67, 10.513, 11.904], [-4.24, 3.291, 12.134], [-0.411, 1.33, 12.523], [0.81, 8.555, 12.618], [-2.434, 7.422, 12.682], [-5.581, 6.514, 12.749], [-1.41, 9.653, 13.261], [-6.592, 4.276, 13.267], [-0.265, 6.281, 13.339], [-4.55, 8.637, 13.55], [2.853, 7.395, 13.566], [-3.418, 5.309, 13.588], [0.638, 3.444, 13.551], [-2.383, 2.395, 13.832], [-2.343, 7.549, 15.487], [0.626, 8.486, 15.507], [-5.607, 6.418, 15.535], [-4.642, 3.297, 15.656], [-3.401, 10.652, 15.658], [1.72, 5.434, 15.689], [-0.252, 1.196, 15.572], [-1.304, 4.464, 15.788], [0.762, 3.256, 17.573], [-6.585, 4.436, 17.646], [-3.506, 5.482, 17.391], [-2.426, 2.216, 17.342], [2.743, 7.591, 17.431], [-4.47, 8.454, 17.405], [-1.341, 9.532, 17.625], [-0.336, 6.565, 17.648], [-5.485, 6.47, 19.465], [-4.418, 3.36, 19.408], [-1.391, 4.357, 19.436], [-0.38, 1.259, 19.435], [-3.509, 10.634, 19.349], [-2.454, 7.461, 19.45], [0.765, 8.589, 19.453], [1.793, 5.422, 19.388], [0.753, 3.334, 21.466], [-6.606, 4.35, 21.459], [-3.428, 5.388, 21.604], [-2.401, 2.271, 21.595], [2.804, 7.504, 21.536], [-4.49, 8.601, 21.533], [-1.417, 9.641, 21.414], [-0.274, 6.454, 21.5], [-1.225, 4.278, 23.397], [-0.159, 1.356, 23.468], [-5.585, 6.436, 23.326], [-4.556, 3.299, 23.457], [0.463, 8.678, 23.328], [1.794, 5.218, 23.498], [-3.402, 10.694, 23.427], [-2.358, 7.552, 23.302]]}}], "notes_on_the_results": {"notes": ["in cells 1 and 2 the two interfaces together are rich in the semiconductor's anions, as the search could choose among a face's endings and add atoms; a real contact with fewer to draw on could have another barrier", "at electron barriers under 0.09 eV the Fermi level is inside r²SCAN's own conduction band, whose electrons may hold the barrier up", "in all of its cells the two crystals have mixed, so the interface isn't abrupt: the barrier there is that of the mixed layer found, and not of the contact's own crystal and face, and the interface energy includes the heat of that reaction, as far as this thin cell and short search let it go", "the search could add or remove atoms at the chemical potentials given, as if from a reservoir, and the interface energy includes what that gained; had the two crystals been their only source, with pure elements left over, the same cells would give −0.99 J/m², or less if those elements reacted in turn"]}, "run_times": ["structure search with the learned potential PET-MAD, 2 runs (152 to 157 atoms): 761 to 975 s each on 16 vCPUs (AMD EPYC).", "r²SCAN relaxation in our DFT code, 2 runs (152 to 157 atoms): 225 to 356 s each on 16 vCPUs (AMD EPYC).", "r²SCAN single point in our DFT code (157 atoms): 565 s on 60 vCPUs (AMD EPYC).", "r²SCAN single point in our DFT code (152 atoms): 121 s on 60 vCPUs (AMD EPYC)."]}